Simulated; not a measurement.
{"fragment": "Al(CH3)2Cl", "formula": "AlC2H6Cl", "covered_by": "Ti*, 26 in the cell, or 19.0 a nm²", "face": "γ-TiAl(110)", "about": "Part of a network of reactions for the thermal atomic layer deposition of TiAl on itself. The slab was cut from the crystal at rev-vdW-DF2's lattice (a = 2.808, c = 4.064 Å), and is 8.4 Å thick, with its lowest 57% of atoms held and Al outermost. Its indices are those of the usual four-atom cell, whose a is √2 times that one. In rev-vdW-DF2 it had the lowest surface energy, by only 1 to 3%, of 8 endings of 5 low-index faces that aren't polar, each in its smallest cell, at chemical potentials midway between those of the film's equilibria with its two neighbouring solids. In rev-vdW-DF2's tests of this slab with Cl, CO and an adatom, a finer k-mesh than the energies' moved an energy of adsorption by up to 0.02 eV (1.3%), a wider cell (where the site was the same) by 0.02 eV (1.4%), and more held layers by 0.09 eV (6.0%), where the percentages are of those energies' mean size. The film is taken to be this form of the crystal, though it may grow in another, or be amorphous. The clean slab has no moment in rev-vdW-DF2, but r²SCAN+rVV10 has a magnetic state that is 5 meV an atom lower, which isn't used.", "method": "Plane-wave PAW DFT in our DFT code. rev-vdW-DF2 made the structures and vibrations, from starts that learned potentials proposed, and r²SCAN+rVV10, optB88-vdW and RPBE are single points on those structures. optB88-vdW is close kin to rev-vdW-DF2, so their agreement shows little. RPBE has no dispersion, so it binds large fragments too weakly, to the slab and to each other. A star marks what is adsorbed. Energies are electronic, with no zero-point energy unless they say so. PET-MAD ran with D3 dispersion. The slab is Al48Ti36, with its lowest 48 atoms held, in a cell of 1.37 nm² by 30 Å, with a dipole correction. Its k-mesh is 2×2 shifted for structures and 3×3 for energies, which are extrapolated from a Gaussian smearing of 0.2 eV. Each energy had a search for lower electronic states. rev-vdW-DF2's also tested for a magnet, and the other methods have spin only where it found one. In a bond or a structure the slab's atoms are marked (s) and the layer's (l), and z is from the slab's highest atom under the layer alone. Atoms count as bonded within 1.22 times the sum of their covalent radii plus 0.1 Å, and hollows of different stacking aren't told apart. Wavenumbers are with the slab held still, so by the reduced mass the stretch of a bond to one of its atoms is too low, by up to about half where that atom is much the lighter. The layer is held still too, so the stretch of a heavy atom's bond to one of its light atoms can be several times too low. The layer serves as the surface. Its atoms stay near their places in the lowest arrangement found in which all touch the slab, and none of the slab's moves by over about 1.8 Å. Each energy is taken against that layer alone. Whatever the equation names is added to the whole layer. Whether such a layer would form, or last at a process's temperature, isn't tested here.", "the_layer_alone_in_rev-vdW-DF2": {"copies_by_their_bonds": {"Ti to 4 Al and 1 Ti": 12, "Ti to 1 Al": 10, "Ti to 2 Al": 4}, "contacts_of_bonding_length_between_copies": {"Ti–Ti": 82}}, "known_errors": ["Against 9 binding energies of H, O and small molecules on Ru, Rh and Ir, derived from measurements, the mean absolute error was 0.33 eV (29% of the mean size) in rev-vdW-DF2, 0.49 (43%) in r²SCAN+rVV10, 0.33 (29%) in optB88-vdW and 0.29 (25%) in RPBE. In rev-vdW-DF2, all of them were too strong. RPBE's error is mostly that of NH₃ and two alkanes, which it binds too weakly or not at all. In rev-vdW-DF2, 7 differences between them of over 0.2 eV (0.61 on average) were 25% off, and 100% had the right sign. So rev-vdW-DF2 missed our pass mark (0.2 eV and 25%, with differences under 50% off and 85% right in sign). Trends between faces are barely tested. No measured case had a halogen, a precursor or a large ligand, or was on Mo or a compound.", "In all 26 whole reactions that were checked against tabulated enthalpies (of metal halides, carbonyls and RuO₄), all four methods put the way from the gaseous precursor to the film too far uphill, by a mean 1.6 to 1.9 eV a molecule (47% to 57% of the mean size). Their spread doesn't show this error, and how it's shared among the steps is unknown.", "That check is of clean faces. Among spectators only two values were checked, water's binding among O on Ru and CO's barrier to burning among O on Rh (with 0.44 of a layer, against the measured 0.5), and the mean absolute error was 0.18 eV (20% of the mean size) in rev-vdW-DF2, 0.33 (37%) in r²SCAN+rVV10, 0.18 (21%) in optB88-vdW and 0.27 (30%) in RPBE. These are too few for a pass.", "A lower arrangement may exist. A fragment that is no step's reactant has seldom had such a start.", "Of 161 random states and tops on covered faces, a search twice as long from another seed found one lower by over 0.1 eV for 29 (18%), by 1.12 eV at most, and only a higher one for 25. It found one for 1 of the 2 that had none.", "In 14 random cases with no spin in the narrower cells, VASP's r²SCAN+rVV10 gave the saddles' heights over their two ends within 0.008 eV of this program's on average (1.0% of their mean size), and 0.04 eV at worst."], "search": "The learned potential PET-MAD relaxed 112 starts, and then 64 changes to the lowest. The starts brought the free molecule down onto the layer, and as that could bond its centre to the surface, 48 more were docked. Another learned potential relaxed the lowest again, with more starts. DFT relaxed 5 of the proposed structures.", "reaction": "Al(CH3)2Cl(g) → Al(CH3)2Cl*", "its_energy_eV": {"covered": {"r²SCAN+rVV10": -5.15, "optB88-vdW": -4.54, "RPBE": -3.53, "signs": "agree"}, "clean": {"rev-vdW-DF2": -1.3, "r²SCAN+rVV10": -1.48, "optB88-vdW": -1.29, "RPBE": -0.5}}, "rise_from_the_clean_face_eV": {"r²SCAN+rVV10": -3.67, "optB88-vdW": -3.25, "RPBE": -3.03, "signs": "agree"}, "in_rev-vdW-DF2": {"bonded": "Al to 4 Ti; C to 1 Ti (×2); Cl to 1 Ti", "bonded_on_the_clean_face": "Al to 4 Al and 1 Ti; C to 1 Al; Cl to 1 Al", "bonds_to_the_slab_Å": {"Al1–Ti(l)": [2.71, 2.71, 2.72, 2.9], "C2–Ti(l)": [2.41], "C6–Ti(l)": [2.25], "Cl10–Ti(l)": [2.37]}, "own_bonds_Å": {"Al1–C2": 2.1, "Al1–C6": 2.12, "Al1–Cl10": 2.56}, "bader_charge_e": "not given, as its basins were doubtful", "work_function_eV": {"the_layer_alone": 3.67, "with_it": 3.73}, "wavenumbers_cm-1": "59 88 95 131 157 171 180 196 209 249 279 297 437 482 540 554 584 675 1159 1224 1330 1349 1381 1419 2679 2757 2833 2927 2970 3017", "structure_Å": "Al1 0.00 0.00 3.47; C2 1.58 0.86 4.55; H3 1.34 1.89 4.88; H4 1.49 0.22 5.45; H5 2.68 0.83 4.36; C6 -1.72 0.83 4.39; H7 -1.34 0.96 5.42; H8 -2.11 1.85 4.12; H9 -2.61 0.17 4.49; Cl10 -0.23 -1.93 5.14; Ti(l) 2.28 0.83 2.24; Ti(l) -2.27 0.78 2.22; Ti(l) -0.05 -2.85 2.96; Ti(l) -0.05 -0.75 0.87"}, "doubts": ["Some of these results are doubtful; see the notes after them."], "notes_on_the_results": {"doubts": ["Al(CH3)2Cl* moves distant atoms of the slab or the layer by up to 0.72 Å, so its energy may include a change of the face itself.", "In rev-vdW-DF2 2 of 5 starts of Al(CH3)2Cl* didn't stay as they were. The lowest of those became Al(CH3)* + CH3* + Cl*, 1.00 eV below the given state, which may be short-lived.", "On PET-MAD 81 of 112 starts of Al(CH3)2Cl* broke up, so it may split as it lands. Its state is only the lowest that stayed whole."]}, "run_times": ["a search for a fragment's layers with the learned potential PET-MAD (112 atoms): 2,841 s on 16 vCPUs (AMD EPYC).", "anneals by molecular dynamics, and relaxations with a learned potential, and not DFT (110 atoms): 113 s on one shared H100.", "relaxations with a learned potential, and not DFT, 2 runs (110 to 120 atoms): 1 to 23 s each on one shared H100.", "rev-vdW-DF2 relaxation of a slab in our DFT code, 7 runs (110 to 120 atoms): 172 to 735 s each on 16 vCPUs (AMD EPYC, Intel Xeon).", "rev-vdW-DF2 single point on a slab in our DFT code, with a search for lower electronic states, 5 runs (110 to 120 atoms): 38 to 714 s each on 16 vCPUs (AMD EPYC).", "a search for a fragment's poses with the learned potential PET-MAD (120 atoms): 1,514 s on 16 vCPUs (AMD EPYC).", "r²SCAN+rVV10 single point on a slab in our DFT code, with a search for lower electronic states, 2 runs (110 to 120 atoms): 706 to 945 s each on 16 vCPUs (Intel Xeon).", "optB88-vdW single point on a slab in our DFT code, with a search for lower electronic states, 2 runs (110 to 120 atoms): 72 to 175 s each on 16 vCPUs (AMD EPYC, Intel Xeon).", "RPBE single point on a slab in our DFT code, with a search for lower electronic states, 2 runs (110 to 120 atoms): 66 to 77 s each on 16 vCPUs (AMD EPYC).", "rev-vdW-DF2 force constants of an adsorbate by finite differences in our DFT code, 2 runs (120 atoms): 661 to 2,180 s each on 16 vCPUs (AMD EPYC, Intel Xeon)."]}